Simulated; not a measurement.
{"material": "amorphous Si₀.₉Ba₀.₁O₁.₆₃N₀.₁₈ on GaN", "family": "amorphous insulators on GaN and silicon carbide", "design": {"channel": "GaN", "host": "Si", "guest": "Ba", "share": 0.1, "nitrogen": 0.1}, "what": "one cell of amorphous Si₀.₉Ba₀.₁O₁.₆₃N₀.₁₈", "formula": "Ba4N8O66Si37", "method": "Quenched from the melt with the learned potential PET-MAD, which also gave the vibrations, and relaxed with its cell in r²SCAN (our DFT code). The gap with vibrations is from one snapshot, so its difference from the gap at rest is noisy. A gap is at Γ. It passes over one filled level for every 20 anions, and up to as many empty ones that are spread over fewer than ten atoms. The optical permittivity is from r²SCAN in VASP.", "check_against_measurements": {"summary": "Barriers for holes were compared with 18 photoemission values from three groups, mostly of simple oxides on GaN. A change of insulator within one group's values was 0.63 eV off, against 1.03 eV for predicting no change, but among the metal oxides alone it was hardly better than predicting no change. Barriers for electrons failed the same check (1.6 eV off, no better than no change), and oxynitrides, the interface's own dipole and the other properties are unchecked.", "properties": {"barrier for holes": {"bar": "missed, with an error in a change of 0.63 eV, where 0.5 was allowed and predicting no change gives 1.03", "least_change_taken_as_resolved": "0.65 eV"}}, "failed": {"barrier for electrons": "an error in a change of 1.63 eV, against a bar of 0.50 and 1.60 for predicting no change"}}, "known_limit": "Against 12 measured cases on GaN and SiC, ten of this method's conduction edges were within about 0.8 eV, as often high as low. MgO's was about 3 eV too low, and that of an oxide of Al and Ti 1.5 eV too high. So a change in the barrier for electrons between insulators was no better than predicting none.", "caveats": ["By our own rule, a cell is partly crystallised if its cations' strongest Bragg peak is over half a perfect crystal's. Glassy ones have 0.15 to 0.4 of it, and some lie between.", "The hybrid's gaps of these glasses can miss those of real films by about 2 eV either way. Silica's is 9.9 eV against a measured 8.9 (Afanas'ev and Stesmans, 2000), and MgO's barriers on GaN are 2.3 eV for holes and 0.1 for electrons, against a measured 1.2 and 2.8 (Supardan and colleagues, 2019)."], "quench_ps": 13.8, "partly_crystallised": false, "density_g_cm3": 2.703, "optical_permittivity_zz": 2.402, "gap_ev": {"r2scan": 4.388, "hse06": 5.349, "dielectric_dependent_pbe0": 7.703, "dielectric_dependent_pbe0_with_vibrations": 7.428}, "cations": {"Ba": {"anions_around": 6.0, "median_bond_angstrom": 2.842}, "Si": {"anions_around": 4.0, "median_bond_angstrom": 1.63}}, "largest_force_left_ev_angstrom": 0.059, "structure_from_learned_potential": {"lattice_angstrom": [[11.936, 0.0, 0.0], [0.0, 11.936, 0.0], [0.0, 0.0, 11.936]], "sites_fractional": [["O", 0.3022, 0.1962, 0.0802], ["O", 0.0145, 0.3155, 0.877], ["O", 0.4821, 0.5563, 0.6002], ["O", 0.867, 0.4263, 0.2863], ["Si", 0.2931, 0.7574, 0.7136], ["O", 0.5325, 0.1839, 0.7261], ["O", 0.3756, 0.1466, 0.8745], ["Si", 0.9943, 0.1253, 0.1713], ["Si", 0.011, 0.4077, 0.7809], ["Si", 0.4571, 0.919, 0.6206], ["N", 0.0858, 0.9979, 0.1803], ["Si", 0.8631, 0.7825, 0.8113], ["Si", 0.0886, 0.0452, 0.5409], ["O", 0.6197, 0.7492, 0.1765], ["Si", 0.4729, 0.0898, 0.7952], ["O", 0.1547, 0.7517, 0.361], ["Si", 0.0664, 0.2978, 0.5431], ["Si", 0.5798, 0.5794, 0.8902], ["Si", 0.0351, 0.1902, 0.9202], ["Si", 0.8484, 0.3635, 0.4055], ["O", 0.799, 0.5919, 0.6487], ["O", 0.7784, 0.452, 0.483], ["O", 0.8826, 0.4461, 0.7799], ["O", 0.9579, 0.5967, 0.4871], ["Si", 0.0721, 0.8628, 0.7053], ["Si", 0.2187, 0.5473, 0.829], ["O", 0.7524, 0.6675, 0.4462], ["O", 0.9723, 0.6355, 0.2371], ["O", 0.6943, 0.5403, 0.1807], ["N", 0.2512, 0.992, 0.9958], ["O", 0.0904, 0.5146, 0.8108], ["Ba", 0.4292, 0.3514, 0.669], ["O", 0.7819, 0.2491, 0.3827], ["O", 0.0404, 0.1677, 0.5665], ["Si", 0.6286, 0.0448, 0.9865], ["O", 0.0264, 0.9574, 0.6216], ["Si", 0.5085, 0.6696, 0.663], ["Si", 0.6355, 0.8868, 0.2039], ["N", 0.2564, 0.598, 0.9599], ["O", 0.2343, 0.6648, 0.176], ["O", 0.6377, 0.6474, 0.9888], ["O", 0.364, 0.188, 0.4675], ["O", 0.223, 0.0433, 0.5549], ["O", 0.0174, 0.1858, 0.0528], ["Si", 0.7884, 0.4361, 0.1728], ["O", 0.6289, 0.9491, 0.0815], ["O", 0.7604, 0.8705, 0.5407], ["O", 0.8862, 0.892, 0.8899], ["N", 0.4188, 0.9519, 0.481], ["N", 0.4149, 0.7812, 0.6458], ["O", 0.5857, 0.1659, 0.0318], ["Si", 0.2134, 0.8885, 0.9065], ["Si", 0.3449, 0.3028, 0.1592], ["O", 0.4006, 0.0021, 0.7118], ["O", 0.166, 0.8119, 0.021], ["Si", 0.933, 0.6137, 0.113], ["O", 0.2708, 0.8752, 0.2001], ["O", 0.2608, 0.0499, 0.3391], ["O", 0.7952, 0.0163, 0.7227], ["O", 0.636, 0.147, 0.2465], ["Ba", 0.1048, 0.5263, 0.3542], ["Si", 0.3511, 0.4847, 0.9689], ["O", 0.267, 0.6242, 0.7288], ["Ba", 0.5258, 0.5371, 0.3866], ["O", 0.3237, 0.4126, 0.0762], ["O", 0.9716, 0.7764, 0.7275], ["O", 0.6251, 0.7166, 0.615], ["O", 0.0463, 0.6329, 0.0354], ["O", 0.6776, 0.5111, 0.8225], ["N", 0.8658, 0.1124, 0.2096], ["O", 0.8813, 0.4877, 0.0846], ["O", 0.056, 0.3622, 0.6618], ["O", 0.3022, 0.4371, 0.8453], ["Si", 0.1902, 0.9337, 0.1113], ["Si", 0.7665, 0.1936, 0.2547], ["Si", 0.309, 0.3068, 0.4125], ["Si", 0.1759, 0.6688, 0.0527], ["O", 0.3786, 0.7578, 0.3392], ["O", 0.1121, 0.9188, 0.8238], ["Si", 0.6956, 0.661, 0.1101], ["Si", 0.6786, 0.7666, 0.5027], ["O", 0.0765, 0.1796, 0.2726], ["Si", 0.3228, 0.059, 0.4617], ["O", 0.188, 0.3209, 0.489], ["Si", 0.5995, 0.2358, 0.1472], ["O", 0.4837, 0.3015, 0.1695], ["O", 0.7547, 0.0629, 0.9384], ["O", 0.7453, 0.8137, 0.7528], ["Si", 0.7215, 0.9162, 0.6668], ["Si", 0.8326, 0.5759, 0.5181], ["O", 0.3004, 0.812, 0.8402], ["Si", 0.8468, 0.0197, 0.8521], ["O", 0.8469, 0.6548, 0.8546], ["N", 0.7234, 0.3112, 0.1631], ["O", 0.515, 0.9213, 0.266], ["O", 0.0602, 0.0075, 0.4126], ["O", 0.4845, 0.4998, 0.9483], ["O", 0.1828, 0.8067, 0.6519], ["O", 0.5905, 0.9395, 0.6441], ["Si", 0.1303, 0.0594, 0.3057], ["O", 0.5168, 0.6567, 0.7996], ["O", 0.9537, 0.1029, 0.855], ["O", 0.7425, 0.8948, 0.2796], ["Si", 0.4661, 0.8608, 0.3752], ["Si", 0.2546, 0.7631, 0.2776], ["Ba", 0.9264, 0.8213, 0.3444], ["O", 0.3911, 0.4011, 0.4614], ["O", 0.8259, 0.6983, 0.0899], ["O", 0.5485, 0.0125, 0.881], ["Si", 0.8001, 0.5516, 0.7768], ["O", 0.1662, 0.1691, 0.8959], ["N", 0.2817, 0.3194, 0.2787], ["O", 0.569, 0.7869, 0.4268], ["O", 0.9726, 0.3469, 0.4583], ["Si", 0.2774, 0.1318, 0.964]]}, "structure_after_r2scan": {"lattice_angstrom": [[11.866, -0.053, -0.012], [-0.053, 11.91, -0.048], [-0.012, -0.048, 11.983]], "sites_fractional": [["O", 0.3008, 0.1954, 0.0838], ["O", 0.0154, 0.3171, 0.8772], ["O", 0.4804, 0.5578, 0.6009], ["O", 0.8659, 0.4289, 0.2875], ["Si", 0.2911, 0.7579, 0.7124], ["O", 0.5379, 0.1828, 0.7333], ["O", 0.3782, 0.1454, 0.8792], ["Si", 0.9942, 0.1245, 0.1704], ["Si", 0.0093, 0.4079, 0.7805], ["Si", 0.4564, 0.9208, 0.6206], ["N", 0.0847, 0.9956, 0.1793], ["Si", 0.8613, 0.7837, 0.8117], ["Si", 0.0882, 0.0463, 0.5392], ["O", 0.6188, 0.7472, 0.1773], ["Si", 0.4748, 0.0885, 0.7991], ["O", 0.1546, 0.7544, 0.3571], ["Si", 0.0679, 0.2997, 0.5425], ["Si", 0.578, 0.5803, 0.8884], ["Si", 0.0368, 0.1926, 0.9215], ["Si", 0.8498, 0.3643, 0.4052], ["O", 0.7988, 0.5925, 0.6484], ["O", 0.7793, 0.4504, 0.4846], ["O", 0.8802, 0.4451, 0.7791], ["O", 0.9566, 0.6014, 0.4852], ["Si", 0.0705, 0.8645, 0.7041], ["Si", 0.2184, 0.5469, 0.8269], ["O", 0.7485, 0.665, 0.4473], ["O", 0.9742, 0.6353, 0.2352], ["O", 0.6934, 0.5392, 0.1791], ["N", 0.2494, 0.992, 0.996], ["O", 0.0885, 0.5167, 0.8092], ["Ba", 0.4411, 0.3518, 0.6685], ["O", 0.7866, 0.2472, 0.3819], ["O", 0.0403, 0.1692, 0.5635], ["Si", 0.6289, 0.0419, 0.9886], ["O", 0.0266, 0.9597, 0.6212], ["Si", 0.5068, 0.6716, 0.6641], ["Si", 0.6364, 0.8852, 0.205], ["N", 0.2568, 0.5965, 0.9582], ["O", 0.2351, 0.6641, 0.1737], ["O", 0.6362, 0.6475, 0.9884], ["O", 0.3653, 0.1886, 0.4642], ["O", 0.2234, 0.0454, 0.5533], ["O", 0.0196, 0.1868, 0.0538], ["Si", 0.7878, 0.4354, 0.1734], ["O", 0.6307, 0.9463, 0.0827], ["O", 0.7627, 0.8693, 0.544], ["O", 0.8865, 0.8925, 0.8917], ["N", 0.4191, 0.953, 0.4809], ["N", 0.4136, 0.7828, 0.6456], ["O", 0.5844, 0.1621, 0.0352], ["Si", 0.2119, 0.8882, 0.9059], ["Si", 0.3444, 0.3044, 0.1602], ["O", 0.4004, 0.0038, 0.7126], ["O", 0.165, 0.81, 0.0193], ["Si", 0.9331, 0.6121, 0.1122], ["O", 0.2726, 0.8746, 0.197], ["O", 0.2606, 0.0473, 0.3377], ["O", 0.7963, 0.017, 0.7253], ["O", 0.635, 0.1464, 0.2487], ["Ba", 0.1057, 0.5272, 0.3541], ["Si", 0.3496, 0.4822, 0.966], ["O", 0.2659, 0.6242, 0.7274], ["Ba", 0.5223, 0.5436, 0.3851], ["O", 0.324, 0.4112, 0.0737], ["O", 0.9678, 0.7785, 0.7251], ["O", 0.6244, 0.7181, 0.6165], ["O", 0.0457, 0.6305, 0.0335], ["O", 0.6752, 0.5123, 0.8198], ["N", 0.8649, 0.1099, 0.2077], ["O", 0.8813, 0.485, 0.0851], ["O", 0.0547, 0.3626, 0.6616], ["O", 0.3, 0.4355, 0.842], ["Si", 0.1896, 0.932, 0.1104], ["Si", 0.7675, 0.192, 0.2547], ["Si", 0.3117, 0.3089, 0.4126], ["Si", 0.1759, 0.6671, 0.051], ["O", 0.3792, 0.7573, 0.3379], ["O", 0.1107, 0.9189, 0.8235], ["Si", 0.6948, 0.6597, 0.1094], ["Si", 0.6783, 0.7663, 0.5048], ["O", 0.0772, 0.1778, 0.2724], ["Si", 0.3231, 0.0594, 0.4596], ["O", 0.1908, 0.3232, 0.4902], ["Si", 0.5985, 0.234, 0.1496], ["O", 0.4836, 0.3018, 0.1702], ["O", 0.7552, 0.0628, 0.941], ["O", 0.7421, 0.8155, 0.7558], ["Si", 0.7215, 0.9168, 0.6684], ["Si", 0.8317, 0.5763, 0.5182], ["O", 0.2983, 0.8115, 0.8395], ["Si", 0.8474, 0.0203, 0.8543], ["O", 0.8464, 0.6556, 0.8544], ["N", 0.7235, 0.3093, 0.1651], ["O", 0.5159, 0.9204, 0.2668], ["O", 0.059, 0.0068, 0.4117], ["O", 0.4837, 0.4976, 0.9448], ["O", 0.1805, 0.8066, 0.6506], ["O", 0.5907, 0.9414, 0.6436], ["Si", 0.1293, 0.0569, 0.3044], ["O", 0.5146, 0.659, 0.8004], ["O", 0.9554, 0.1038, 0.8564], ["O", 0.743, 0.8933, 0.2821], ["Si", 0.4669, 0.8614, 0.3761], ["Si", 0.2556, 0.7635, 0.2744], ["Ba", 0.9277, 0.8175, 0.3471], ["O", 0.3976, 0.4003, 0.4629], ["O", 0.826, 0.6963, 0.0889], ["O", 0.548, 0.0079, 0.8834], ["Si", 0.7994, 0.552, 0.7757], ["O", 0.1684, 0.1717, 0.8967], ["N", 0.2814, 0.3256, 0.2797], ["O", 0.5687, 0.7876, 0.4288], ["O", 0.9756, 0.3501, 0.4568], ["Si", 0.2781, 0.1319, 0.9665]]}, "run_times": ["r²SCAN and HSE06 on the channel's crystal in our DFT code (4 atoms): 11 s on 16 vCPUs (Intel Xeon).", "melt, quench and vibrations of the glass with PET-MAD, 6 runs (115 atoms): 1,349 to 2,740 s each on 4 vCPUs (AMD EPYC, Intel Xeon).", "r²SCAN relaxation of the glass in our DFT code, 6 runs (115 atoms): 161 to 673 s each on 16 vCPUs (Intel Xeon).", "levels of the glass in our DFT code, once with HSE06 and twice with dielectric-dependent PBE0, 6 runs (115 atoms): 286 to 429 s each on 16 vCPUs (Intel Xeon).", "melt and quench of the insulator on the channel with PET-MAD, 10 runs (295 atoms): 573 to 3,715 s each on 16 vCPUs (AMD EPYC, Intel Xeon).", "r²SCAN relaxation of the stack in our DFT code, 10 runs (385 atoms): 445 to 1,154 s each on 16 vCPUs (Intel Xeon)."]}